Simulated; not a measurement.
{"formula": "CuGaTeS", "space_group": "Cc", "property": "Seebeck coefficient against doping and temperature", "of": {"carriers": "holes"}, "method": {"name": "Boltzmann equation at a constant relaxation time, on HSE06's bands with spin–orbit coupling, as our own script fitted them to its levels and r²SCAN's", "program": "The DFT code and BoltzTraP2 26.3.1", "known_error": "In our tests on 16 doped crystals with gaps under 1 eV in r²SCAN, it missed 66 measured coefficients by 20 μV/K in the median, and nine in ten by under 70."}, "notes": ["BoltzTraP2 interpolated the bands from 394 k-points that symmetry leaves distinct, and misses further points near the edges by about 2 meV.", "Each mass is that of one parabolic band with as many holes and the same conductivity or Seebeck coefficient.", "The values without an axis are for grains of all orientations side by side. In so low a symmetry the axes are the conductivity's principal ones, which are found anew at each doping and temperature.", "While one sign of carrier conducts, the coefficient depends on how the relaxation time changes with energy, and not on its length. The second set of values has scattering in proportion to the density of states, which in doped crystals missed measurements by more, nearly always falling short, and sometimes had the wrong sign.", "Doping only moves the Fermi level in the static crystal's bands, which is crude at 10²¹ per cm³. Phonon drag and polarons are left out, and whether the crystal can be so doped or so heated isn't calculated.", "The remaining notes are on the crystal's structure and ground state.", "r²SCAN puts Cu's and Ag's filled d levels too high, so such a compound's gap is typically 0.6 to 1.1 eV too narrow, and can close."], "caution": "Some of these results are doubtful; see the notes after them.", "structure": {"cell": {"a": 8.021, "b": 8.025, "c": 6.854, "beta": 124.91}, "sites": [["Cu", "4a", 0, 0.1517, 0], ["Ga", "4a", 0.0433, 0.3916, 0.4996], ["Te", "4a", 0.1456, 0.1189, 0.7502], ["S", "4a", 0.1524, 0.3752, 0.2495]], "relaxed_in": "r²SCAN", "starting_structure": "a calculated one from the Open Quantum Materials Database"}, "values": {"net_doping_per_cm3": [1e+18, 1e+19, 1e+20, 1e+21], "seebeck_coefficient_microvolt_per_K": {"300 K": [410, 228, 114, 55], "600 K": [572, 378, 214, 104], "900 K": [670, 473, 288, 142]}, "seebeck_coefficient_with_scattering_by_density_of_states_microvolt_per_K": {"300 K": [315, 134, 29, 13], "600 K": [441, 248, 92, 30], "900 K": [527, 331, 154, 50]}, "seebeck_coefficient_by_axis_microvolt_per_K": {"best conducting": {"300 K": [392, 208, 91, 60], "600 K": [542, 349, 194, 112], "900 K": [656, 461, 290, 150]}, "second": {"300 K": [428, 247, 124, 55], "600 K": [584, 390, 236, 101], "900 K": [685, 487, 290, 136]}, "third": {"300 K": [433, 254, 136, 48], "600 K": [605, 410, 218, 95], "900 K": [671, 474, 286, 135]}}, "conductivity_over_relaxation_time_1e18_per_ohm_m_s": {"300 K": [0.053, 0.5, 3.8, 30], "600 K": [0.04, 0.39, 3.5, 29], "900 K": [0.033, 0.33, 3.2, 27]}, "conductivity_over_relaxation_time_by_axis_1e18_per_ohm_m_s": {"best conducting": {"300 K": [0.084, 0.76, 4.7, 35], "600 K": [0.051, 0.49, 4.0, 34], "900 K": [0.038, 0.38, 3.5, 32]}, "second": {"300 K": [0.04, 0.38, 3.5, 28], "600 K": [0.034, 0.34, 3.3, 27], "900 K": [0.032, 0.32, 3.1, 25]}, "third": {"300 K": [0.035, 0.34, 3.3, 27], "600 K": [0.034, 0.34, 3.2, 26], "900 K": [0.03, 0.29, 2.9, 24]}}, "undoped_seebeck_coefficient_microvolt_per_K": {"900 K": -548}, "undoped_seebeck_coefficient_with_scattering_by_density_of_states_microvolt_per_K": {"900 K": -856}, "undoped_seebeck_coefficient_by_axis_microvolt_per_K": {"best conducting": {"900 K": -593}, "second": {"900 K": -578}, "third": {"900 K": -456}}, "undoped_conductivity_over_relaxation_time_1e18_per_ohm_m_s": {"900 K": 0.00025}, "undoped_conductivity_over_relaxation_time_by_axis_1e18_per_ohm_m_s": {"best conducting": {"900 K": 0.00029}, "second": {"900 K": 0.00024}, "third": {"900 K": 0.00022}}, "undoped_carriers_of_each_sign_per_cm3": {"900 K": 1500000000000000.0}, "fermi_level_below_the_valence_band_top_eV": {"300 K": [-0.05, 0.01, 0.11, 0.3], "600 K": [-0.19, -0.07, 0.07, 0.28], "900 K": [-0.36, -0.18, 0.01, 0.25]}, "conductivity_mass_in_electron_masses": {"300 K": [0.53, 0.57, 0.74, 0.93], "600 K": [0.71, 0.73, 0.8, 0.97], "900 K": [0.85, 0.85, 0.89, 1.0]}, "seebeck_mass_in_electron_masses": {"300 K": [0.52, 0.57, 0.91, 1.9], "600 K": [0.92, 0.95, 1.2, 1.9], "900 K": [1.3, 1.3, 1.4, 1.9]}, "highest_power_factor_over_relaxation_time_1e10_W_per_m_K2_s": {"300 K": 9.1, "600 K": 31, "900 K": 54}, "doping_at_that_power_factor_per_cm3": {"300 K": 1e+21, "600 K": 1e+21, "900 K": 1e+21}, "seebeck_coefficient_at_that_power_factor_microvolt_per_K": {"300 K": 55, "600 K": 104, "900 K": 142}, "with_a_coefficient_of_at_least_100_microvolt_per_K": {"highest_power_factor_over_relaxation_time_1e10_W_per_m_K2_s": {"300 K": 5.9}, "doping_at_that_power_factor_per_cm3": {"300 K": 2e+20}, "seebeck_coefficient_at_that_power_factor_microvolt_per_K": {"300 K": 100}}, "gap_of_these_bands_eV": 1.55}, "ground_state": {"method": "r²SCAN", "program": "dft", "energy_above_hull_meV_per_atom": 40, "magnetic_order": "none"}, "notes_on_the_results": {"notes": ["The bands are r²SCAN's, corrected by a fit to HSE06's own levels at 40 k-points. Near the edges the fit misses a point that is left out of it by about 5 meV, on average.", "The bands have a gap of 1.55 eV, against a gap of 0.89 eV in r²SCAN with spin–orbit coupling.", "Within 0.3 eV of their top, the valence bands have maxima at Γ (one valley) and at Γ (one valley, 0.15 eV lower).", "The undoped values hang on the gap, and the coefficient above all on the assumption that electrons and holes have the same relaxation time. At 900 K they hold only for a perfect crystal, since a real one's defects can outnumber so few carriers. At 900 K the coefficient can be tens of μV/K off, since the sums count no state over 18 kT from the Fermi level. At 300 and 600 K the gap is too wide for the sums to give them.", "The highest power factor is sought among the dopings of 10¹⁷ to 10²¹ per cm³ that give the coefficient the carriers' own sign, and leave the Fermi level within 0.5 eV of the gap. At 300, 600 and 900 K it is still rising at one of those limits. At 300 K its coefficient is under 100 μV/K in size, so the carriers' own conduction of heat would leave a poor thermoelectric."]}, "run_times": {"this_property": ["r²SCAN+SOC single point with band energies, 8 runs (8 atoms, 5×5×5 k-mesh): from 17 s (bands at 10 k-points) to 38 s (bands at 106 k-points) on 16 vCPUs (AMD EPYC), summing to 3.6 min.", "Gaussian-process model of a hybrid's correction to the bands, 3 runs: 2 to 3 s each on 4 vCPUs (AMD EPYC), summing to 7 s.", "HSE06+SOC single point with band energies, 2 runs (8 atoms, 3×3×3 k-mesh, light settings): 1.8 min (bands at 12 k-points) and 2.5 min (bands at 18 k-points) on 16 vCPUs (AMD EPYC).", "BoltzTraP2, band interpolation and Boltzmann transport (8 atoms, 16 bands, 394 irreducible k-points): 28 s on 4 vCPUs (AMD EPYC).", "BoltzTraP2, band interpolation and search for valleys (8 atoms, 16 bands, 394 irreducible k-points): 20 s on 4 vCPUs (AMD EPYC).", "Together these used 2.2 vCPU-hours."]}}